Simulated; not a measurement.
{"material": "Cmce Ga(001) on Fm-3m Ca(111)", "family": "joints between two conductors", "design": {"substrate": "Ca", "film": "Ga", "fit": 1}, "method": "One abrupt interface between two stoichiometric slabs in vacuum, at 0 K, with the film strained to the substrate. Indices are on the axes of each space group's standard setting. Each crystal was relaxed beforehand in r²SCAN+rVV10 in VASP. The learned potential PET-MAD ranked its faces and endings, and with D3 chose the arrangement, and but for magnetic metals and some other magnets set the film's thinning and inner displacements and each slab's far face, which DFT holds as they are. r²SCAN+rVV10 in our DFT code (PAW, 480 eV, dipole correction) relaxed up to 6 Å on each side of the interface, and the same atoms of each slab alone, for up to three pairs of endings. The values are those of the pair with the highest work of separation less the cost of its two cuts, which is the potential's less what the bare slabs gain in DFT.", "check_against_measurements": {"summary": "The works were compared with published values for 30 pairs. The 6 pairs of solid elements, whose values rest on estimated surface energies, were 0.27 J/m² off (root mean square), but the 24 of a metal on a carbide, nitride or boride, mostly measured as liquid drops and then raised by 28% (the median by which the solid metals' calculated surface energies exceed their liquids' measured surface tensions), were 1.3 J/m² too high on average, and their differences hardly beat predicting none (1.15 against 1.26 J/m²). The work functions of 41 faces, nearly all of elements, were 0.31 eV off, and 0.11 eV too low on average. Works between other compounds, and the distance, are unchecked. About a fifth of the library was added after this comparison: most of its magnets, ordered alloys and semimetals, every crystal of over 24 atoms, and those with Pr, Nd or a noble gas.", "properties": {"work of separation": {"bar": "missed, with an error in a change of 1.18 J/m², against a bar of 0.45 and 1.44 for predicting no change", "least_change_taken_as_resolved": "1.45 J/m²"}, "contact potential": {"bar": "missed, with an error in a change of 0.41 eV, against a bar of 0.30 and 0.82 for predicting no change", "least_change_taken_as_resolved": "0.45 eV"}}}, "warnings": ["Nothing tests how far the two crystals would react in time, or whether this interface could be grown. Other faces, endings or oxygen contents can give very different values."], "substrate": {"formula": "Ca", "space_group": "Fm-3m", "lattice_lengths_A": [5.555, 5.555, 5.555], "face": "(111)", "cells_in_the_ending": 1, "outer_planes_before_relaxing": "Ca, Ca at 3.2 Å", "bare_work_function_eV": 3.13}, "film": {"formula": "Ga", "space_group": "Cmce", "lattice_lengths_A": [4.465, 7.564, 4.483], "face": "(001)", "cells_in_the_ending": 1, "outer_planes_before_relaxing": "Ga, Ga at 0.8 Å, Ga at 2.2 Å, Ga at 3.0 Å", "note": "The lattice lengths are the unstrained crystal's, and the bare levels the strained film's.", "bare_work_function_eV": 4.29}, "fit": "3 cells of Ga(001) on 4 of Ca(111), with [310] along [10-1], in 53.4 Å² and 52 atoms; the film is strained by +3.9% and +1.6% in the plane and −1.5% along its normal", "values": {"work_of_separation_J_per_m2": 1.8, "shortest_distance_across_A": 2.8, "contact_potential_eV": 1.16}, "standard_errors": {}, "definitions": {"work_of_separation_J_per_m2": "The energy to part the interface into two relaxed slabs, with the film still strained.", "shortest_distance_across_A": "The shortest distance between an atom of the substrate and one of the film.", "contact_potential_eV": "The film's work function less the substrate's, on the bare faces that join."}, "search": ["the learned potential PET-MAD, with D3's dispersion, relaxed 32 placings, and has a work of separation of 1.83 J/m² for this one", "Ga ends, before relaxing and in one cell of its face, in Ga, Ga at 0.8 Å, Ga at 2.2 Å, Ga at 3.0 Å"], "other_endings": [], "bonding": "shortest distance across 2.80 Å (Ga–Ca, the film's atom first); contacts within 1.17 times their covalent radii and 0.7 Å of both atoms' shortest: Ga–Ca 35.5 per nm² at 2.80–3.48 Å", "structure": {"cell_A": [[7.856, 0.0, 0.0], [-3.928, 6.803, 0.0], [0.0, 0.0, 35.84]], "symbols": "Ca Ca Ca Ca Ca Ca Ca Ca Ca Ca Ca Ca Ca Ca Ca Ca Ga Ga Ga Ga Ga Ga Ga Ga Ga Ga Ga Ga Ga Ga Ga Ga Ga Ga Ga Ga Ga Ga Ga Ga Ga Ga Ga Ga Ga Ga Ga Ga Ga Ga Ga Ga", "substrate_atoms": 16, "positions_from_the_learned_potential_A": [[-1.97, 3.41, 6.52], [1.97, 1.14, 9.66], [0.08, 2.33, 12.81], [-0.25, 0.49, 16.22], [-0.0, 0.01, 6.52], [0.0, 4.54, 9.66], [-2.06, 5.67, 12.86], [5.9, 3.31, 15.81], [1.96, 3.41, 6.52], [5.89, 1.14, 9.66], [3.96, 2.16, 12.81], [-0.31, 6.13, 16.38], [3.93, 0.01, 6.52], [3.93, 4.54, 9.66], [1.96, 5.67, 12.95], [2.6, 3.41, 16.21], [3.32, 6.66, 29.28], [0.55, 2.15, 29.32], [1.81, 5.53, 27.31], [0.62, 3.36, 26.84], [6.69, 0.03, 25.19], [0.01, 2.14, 24.54], [1.98, 5.54, 23.04], [0.79, 3.44, 22.38], [2.65, 6.79, 20.75], [0.05, 2.06, 20.26], [2.05, 5.6, 18.43], [0.38, 3.39, 17.93], [-0.61, 4.39, 29.28], [0.55, 6.69, 29.32], [5.73, 3.26, 27.31], [4.55, 1.09, 26.84], [-1.17, 4.57, 25.19], [0.01, 6.68, 24.54], [5.91, 3.28, 23.04], [4.68, 1.17, 22.31], [-1.18, 4.64, 20.94], [0.01, 6.68, 20.02], [5.9, 3.29, 18.92], [4.74, 1.37, 17.92], [3.32, 2.12, 29.28], [4.48, 4.42, 29.32], [1.81, 0.99, 27.31], [4.55, 5.62, 26.84], [2.76, 2.3, 25.19], [3.94, 4.41, 24.54], [1.98, 1.01, 23.04], [-3.2, 5.74, 22.37], [2.71, 2.22, 20.76], [3.86, 4.41, 20.25], [1.96, 1.11, 18.43], [-3.02, 5.39, 17.94]], "relaxed_positions_A": [[-1.97, 3.41, 6.52], [1.97, 1.14, 9.66], [0.08, 2.35, 12.83], [-0.2, 0.49, 16.22], [-0.0, 0.01, 6.52], [0.0, 4.54, 9.66], [-2.07, 5.69, 12.88], [5.92, 3.32, 15.84], [1.96, 3.41, 6.52], [5.89, 1.14, 9.66], [3.96, 2.16, 12.83], [-0.29, 6.17, 16.36], [3.93, 0.01, 6.52], [3.93, 4.54, 9.66], [1.96, 5.68, 12.96], [2.6, 3.4, 16.21], [3.26, 6.66, 29.34], [0.49, 2.15, 29.37], [1.75, 5.53, 27.37], [0.56, 3.35, 26.9], [6.63, 0.03, 25.24], [-0.05, 2.14, 24.59], [1.92, 5.54, 23.1], [0.78, 3.42, 22.41], [2.65, 6.76, 20.82], [0.02, 2.04, 20.27], [2.05, 5.6, 18.46], [0.4, 3.41, 17.96], [-0.67, 4.39, 29.34], [0.49, 6.69, 29.37], [5.68, 3.26, 27.37], [4.49, 1.09, 26.9], [-1.23, 4.56, 25.24], [-0.05, 6.68, 24.59], [5.85, 3.27, 23.1], [4.67, 1.16, 22.35], [-1.15, 4.63, 21.0], [-0.01, 6.68, 20.05], [5.91, 3.31, 18.94], [4.78, 1.36, 17.95], [3.26, 2.12, 29.34], [4.42, 4.42, 29.37], [1.75, 0.99, 27.37], [4.49, 5.62, 26.9], [2.7, 2.3, 25.24], [3.88, 4.41, 24.59], [1.92, 1.01, 23.1], [-3.21, 5.72, 22.4], [2.69, 2.2, 20.83], [3.81, 4.38, 20.26], [1.96, 1.11, 18.48], [-3.0, 5.4, 17.96]], "largest_force_eV_per_A": 0.015}, "run_times": ["structure search with the learned potential PET-MAD and D3 (52 atoms): 116 s on 16 vCPUs (Intel Xeon).", "r²SCAN+rVV10 relaxation of a slab in our DFT code (52 atoms): 557 s on 16 vCPUs (Intel Xeon).", "r²SCAN+rVV10 single point of a slab in our DFT code, 2 runs (16 to 52 atoms): 60 to 556 s each on 16 vCPUs (Intel Xeon).", "r²SCAN+rVV10 relaxation of a slab in our DFT code (16 atoms): 54 s on 16 vCPUs (Intel Xeon).", "r²SCAN+rVV10 relaxation of a slab in our DFT code (36 atoms): 71 s on 16 vCPUs (Intel Xeon).", "r²SCAN+rVV10 single point of a slab in our DFT code (36 atoms): 93 s on 16 vCPUs (Intel Xeon)."]}